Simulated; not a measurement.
{"formula": "YAlO3", "space_group": "Cmcm", "property": "dielectric response", "method": {"name": "r²SCAN perturbation theory, at 0 K", "program": "dft", "known_error": "In our tests against measurements, in r²SCAN, electronic permittivities of main-group and closed-shell compounds were typically 4% too high (65 crystals)."}, "notes": ["The indices and the reflectance, at normal incidence, hold well below the gap and above the vibrations, and the polarisability is by Clausius and Mossotti's relation. A single permittivity is a mean over directions, and the single index and the reflectance follow from the mean electronic permittivity. The principal indices are listed lowest first, and the birefringence is their spread.", "Tensors have x along a and y in the plane of a and b, and a Born tensor is that of the atom at its site's listed position, with a row for each direction of the field. An element's sites are numbered in the structure's order.", "The listed frequencies are harmonic, at Γ and transverse, with each degenerate set given once, and a negative one is imaginary. Stability away from Γ wasn't calculated.", "The remaining notes are on the crystal's structure and ground state.", "The gap in r²SCAN is typically 20 to 30% too narrow, by our tests."], "caution": "Some of these results are doubtful; see the notes after them.", "values": {"static_permittivity": null, "electronic_permittivity": 3.31, "ionic_permittivity": null, "refractive_index": 1.82, "principal_refractive_indices": [1.816, 1.818, 1.821], "birefringence": 0.006, "reflectance_below_the_gap": 0.084, "electronic_polarisability_Å3_per_formula_unit": 6.64, "static_permittivity_tensor": null, "electronic_permittivity_tensor": [[3.31, 0, 0], [0, 3.32, 0], [0, 0, 3.3]], "born_charges_e": [{"site": "Y1", "mean": 3.8, "tensor": [[3.79, 0, 0], [0, 4.11, -0.04], [0, -0.05, 3.51]]}, {"site": "Y2", "mean": 3.79, "tensor": [[4.0, 0, 0], [0, 3.86, 0], [0, 0, 3.49]]}, {"site": "Al1", "mean": 2.54, "tensor": [[2.38, 0, 0], [0, 2.33, 0], [0, 0, 2.91]]}, {"site": "Al2", "mean": 2.48, "tensor": [[2.29, -0.05, 0], [-0.05, 2.34, 0], [0, 0, 2.82]]}, {"site": "O1", "mean": -1.99, "tensor": [[-2.09, 0, 0], [0, -1.57, 0], [0, 0, -2.3]]}, {"site": "O2", "mean": -2.21, "tensor": [[-2.05, 0, 0], [0, -2.47, -0.31], [0, -0.32, -2.09]]}, {"site": "O3", "mean": -1.97, "tensor": [[-1.68, -0.24, 0], [-0.24, -1.97, 0], [0, 0, -2.27]]}, {"site": "O4", "mean": -2.13, "tensor": [[-2.3, 0.15, 0.28], [0.21, -2.1, -0.16], [0.3, -0.17, -2.01]]}], "infrared_active_frequencies_cm-1": [-4, 111, 116, 127, 145, 164, 171, 186, 206, 208, 215, 222, 244, 247, 249, 305, 308, 322, 331, 345, 347, 417, 443, 453, 464, 503, 528, 634, 639, 681, 742, 777, 788, 812, 830, 833, 848], "permittivity_that_each_adds": null, "other_optical_frequencies_cm-1": [65, 104, 123, 134, 158, 167, 178, 188, 192, 200, 207, 209, 225, 234, 246, 249, 255, 258, 263, 278, 314, 316, 339, 349, 367, 377, 383, 391, 398, 415, 426, 442, 446, 472, 507, 536, 537, 547, 635, 637, 703, 725, 790, 813, 818, 830, 834, 867, 874, 953], "highest_polar_longitudinal_frequency_cm-1": 943}, "measured": ["Measured on YAlO3 (orthorhombic distorted perovskite (Pbnm), Pnma): electronic permittivity 3.625 (single crystal, along b, 300 K, spectroscopic ellipsometry).", "Measured on YAlO3 (orthorhombic distorted perovskite (Pbnm), Pnma): electronic permittivity 3.677 (single crystal, along a, 300 K, spectroscopic ellipsometry).", "Measured on YAlO3 (Pnma): refractive index 1.938 (at 589 nm).", "Measured on YAlO3 (Pnma): refractive index 1.95 (single crystal, at 370 nm, Ce-activated).", "Measured on YAlO3 (Pnma): refractive index 1.96.", "Measured on YAlO3 (Pnma): size of the birefringence 0.017 (single crystal, at 589 nm)."], "structure": {"cell": {"a": 11.502, "b": 6.621, "c": 10.081}, "sites": [["Y", "4a", 0, 0, 0], ["Y", "8e", 0.3309, 0, 0], ["Al", "4c", 0, 0.3917, 0.25], ["Al", "8g", 0.1353, 0.8013, 0.25], ["O", "4c", 0, 0.9286, 0.25], ["O", "8f", 0, 0.3135, 0.0836], ["O", "8g", 0.1293, 0.5346, 0.25], ["O", "16h", 0.1775, 0.156, 0.588]], "relaxed_in": "r²SCAN", "starting_structure": "a calculated one from the Materials Project"}, "ground_state": {"method": "r²SCAN", "program": "dft", "energy_above_hull_meV_per_atom": 76, "magnetic_order": "none"}, "notes_on_the_results": {"notes": ["The static permittivity is too unsure to count as a result. A polar vibration, at 4i cm⁻¹, is too near zero to tell whether the crystal would distort, since for such a vibration a real frequency under 29 cm⁻¹ can't be told from an imaginary one. From the electrons and the real vibrations alone, the static permittivity would be 14.0 along a, 14.2 along b and 17.1 along c, with a mean of 15.1.", "The lowest optical vibration's kinetic energy is 77% O and 22% Y, and the highest one's 55% O and 45% Al.", "By site, the lowest vibration's kinetic energy is 37% O4, 25% O1, 15% Y1 and 11% O3.", "The structure's symmetry forbids piezoelectricity.", "The remaining notes are on the crystal's structure and ground state.", "The crystal lies 76 meV per atom above another structure of this formula, one from the Materials Project in space group Pnma."]}, "run_times": {"this_property": ["r²SCAN DFPT Γ-point phonons, permittivity and Born charges with their ground state (30 atoms, 24 k-points, further k-points of its own for the field's response): 37 s on 16 vCPUs (AMD EPYC)."]}}